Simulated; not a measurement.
{"formula": "C6H10Cl2Cu2N2O2", "space_group": "C2/c", "property": "electric field gradients and quadrupole couplings", "method": {"name": "r²SCAN+rVV10", "program": "dft", "known_error": "In our tests on 74 crystals, 83 quadrupole couplings of various elements lay typically 10% from the measured ones, and within 25% four times in five, though small ones can be far off."}, "notes": ["The gradients are for atoms at rest. Vzz is the tensor's principal value of largest size. A coupling is the size of eQVzz/h, for the isotope's tabulated quadrupole moment Q (Stone, IAEA, INDC(NDS)-0833, 2021). A site's number counts its element's sites in the structure's order.", "Our tests had no ²H, and no ¹⁴N in a molecule. Where water or a CH₃, NH₃ or NH₄ group turns, a measured coupling is an average, and can be far smaller.", "The remaining notes are on the crystal's structure and ground state.", "r²SCAN binds monovalent Cu in halides too weakly against divalent Cu and the metal, by 0.3 to 0.5 eV for each Cu atom in our tests against measurement. So it makes the real CuCl, CuBr and CuI unstable, and halides with less Cu too stable.", "r²SCAN+rVV10 puts Cu's and Ag's filled d levels too high, so such a compound's gap is typically 0.6 to 1.1 eV too narrow, and can close."], "values": {"sites": {"N": {"Vzz_1e21_V_per_m2": -7.05, "asymmetry": 0.25, "isotope": "14N", "quadrupole_coupling_size_MHz": 3.48, "highest_NQR_line_MHz": 2.83}, "H1": {"Vzz_1e21_V_per_m2": 2.66, "asymmetry": 0.05, "isotope": "2H", "quadrupole_coupling_size_MHz": 0.184, "highest_NQR_line_MHz": 0.14}, "H2": {"Vzz_1e21_V_per_m2": 2.65, "asymmetry": 0.05, "isotope": "2H", "quadrupole_coupling_size_MHz": 0.183, "highest_NQR_line_MHz": 0.14}, "H3": {"Vzz_1e21_V_per_m2": 2.73, "asymmetry": 0.05, "isotope": "2H", "quadrupole_coupling_size_MHz": 0.188, "highest_NQR_line_MHz": 0.143}, "H4": {"Vzz_1e21_V_per_m2": 2.64, "asymmetry": 0.06, "isotope": "2H", "quadrupole_coupling_size_MHz": 0.182, "highest_NQR_line_MHz": 0.139}, "H5": {"Vzz_1e21_V_per_m2": 3.17, "asymmetry": 0.11, "isotope": "2H", "quadrupole_coupling_size_MHz": 0.219, "highest_NQR_line_MHz": 0.17}, "Cu": {"Vzz_1e21_V_per_m2": -5.33, "asymmetry": 0.39, "Vzz_axis": "at 39° to its shortest bond (to C)", "isotope": "63Cu", "quadrupole_coupling_size_MHz": 28.3, "highest_NQR_line_MHz": 14.5}, "C1": {"Vzz_1e21_V_per_m2": 2.63, "asymmetry": 0.35}, "C2": {"Vzz_1e21_V_per_m2": 2.62, "asymmetry": 0.29}, "C3": {"Vzz_1e21_V_per_m2": -7.32, "asymmetry": 0.05}, "O": {"Vzz_1e21_V_per_m2": -3.66, "asymmetry": 0.24, "isotope": "17O", "quadrupole_coupling_size_MHz": 2.26, "highest_NQR_line_MHz": 0.672}, "Cl": {"Vzz_1e21_V_per_m2": -8.5, "asymmetry": 0.35, "isotope": "35Cl", "quadrupole_coupling_size_MHz": 16.8, "highest_NQR_line_MHz": 8.56}}}, "structure": {"cell": {"a": 13.391, "b": 13.189, "c": 6.196, "beta": 98.85}, "sites": [["N", "8f", 0.1103, 0.1824, 0.2748], ["H", "8f", 0.0377, 0.0892, 0.0285], ["H", "8f", 0.0375, 0.2758, 0.0276], ["H", "8f", 0.0948, 0.3407, 0.263], ["H", "8f", 0.0948, 0.0238, 0.2647], ["H", "8f", 0.1259, 0.1822, 0.4418], ["Cu", "8f", 0.2494, 0.1719, 0.1848], ["C", "8f", 0.0501, 0.2741, 0.2067], ["C", "8f", 0.0502, 0.0906, 0.2073], ["C", "8f", 0.157, 0.4167, 0.7039], ["O", "8f", 0.0966, 0.4729, 0.6296], ["Cl", "8f", 0.1984, 0.1569, 0.8008]], "relaxed_in": "r²SCAN+rVV10", "starting_structure": "a measured one from the Crystallography Open Database"}, "ground_state": {"method": "r²SCAN+rVV10", "program": "dft", "energy_above_hull_meV_per_atom": 223, "magnetic_order": "none"}, "notes_on_the_results": {"notes": ["By Löwdin's projections, Cu's d orbitals hold 9.63 electrons, and dxy + dx²−y² − (dxz + dyz)/2 − dz² is +0.09, with z along the axis of Vzz. These counts move charge from anions to cations, so they compare only between sites with like neighbours, and to about 0.03 electron. A positive imbalance makes Vzz more positive, but uneven p orbitals, which aren't counted, often outweigh it."]}, "run_times": {"this_property": ["r²SCAN+rVV10 single point with electric field gradients (48 atoms, 80 k-points): 25 s on 16 vCPUs (AMD EPYC).", "r²SCAN+rVV10 single point (48 atoms, 80 k-points): 31 s on 16 vCPUs (AMD EPYC).", "Together these used 15 vCPU-minutes."]}}